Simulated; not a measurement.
{"formula": "C3H4BN2Cl3", "space_group": "P-1", "property": "point defect", "of": {"defect": "C vacancy", "site": ["C", "2i", 0.3006, 0.74, 0.7969]}, "method": {"name": "r²SCAN+rVV10 supercell at one k-point, searched from several starting structures in PBEsol, corrected for its size, and set against HSE06's band edges", "program": "VASP 6.6.1, with our DFT code for the band edges and the permittivity, and pydefect 0.10.1 for the correction"}, "notes": ["The remaining notes are on the crystal's structure and ground state.", "In a crystal of molecules, the gap in r²SCAN+rVV10 was typically 35 to 45% narrower than by G₀W₀ in our tests."], "caution": "Some of these results are doubtful; see the notes after them.", "structure": {"cell": {"a": 5.986, "b": 7.166, "c": 8.467, "alpha": 84.48, "beta": 80.77, "gamma": 71.25}, "sites": [["C", "2i", 0.0252, 0.1388, 0.3188], ["C", "2i", 0.0538, 0.6624, 0.6693], ["C", "2i", 0.3006, 0.74, 0.7969], ["H", "2i", 0.0198, 0.4324, 0.382], ["H", "2i", 0.1263, 0.0414, 0.7898], ["H", "2i", 0.1768, 0.0269, 0.3588], ["H", "2i", 0.4476, 0.7313, 0.8589], ["B", "2i", 0.402, 0.3688, 0.7608], ["N", "2i", 0.1318, 0.9051, 0.7619], ["N", "2i", 0.2573, 0.5884, 0.7419], ["Cl", "2i", 0.2551, 0.251, 0.9363], ["Cl", "2i", 0.2942, 0.6513, 0.2042], ["Cl", "2i", 0.4097, 0.2437, 0.5769]], "relaxed_in": "r²SCAN+rVV10", "starting_structure": "a measured one from the Crystallography Open Database"}, "values": {"host_band_gap_eV": 5.69, "stable_charges": [0, -1, -2], "transition_levels": [{"charges": "0/-1", "above_valence_band_eV": 3.51, "below_conduction_band_eV": 2.18}, {"charges": "-1/-2", "above_valence_band_eV": 5.37, "below_conduction_band_eV": 0.33}], "formation_energy_with_fermi_level_at_valence_band_top_eV": {"0": 1.3, "-1": 4.81, "-2": 10.18}, "formation_energy_with_fermi_level_in_mid_gap_eV": 1.3, "growth_for_these_energies": {"chemical_potentials_from_elements_at_0_K_eV": {"C": 0.0}, "in_equilibrium_with": ["the phases into which the crystal would decompose, in its place", "elemental C", "solid BN from the Materials Project", "solid NH₄Cl from the Materials Project", "solid BNH₃Cl₃ (structure by analogy)"]}, "unpaired_electrons": {"0": 0, "-1": 1, "-2": 0}, "capture_of_a_carrier": {"charge_before": -1, "captures": "hole", "zero_phonon_line_eV": 3.51, "relaxation_energy_eV": 0.69, "mean_phonon_energy_meV": null, "huang_rhys_factor": null, "classical_barrier_to_nonradiative_capture_eV": null, "emission_peak_if_radiative_eV": 2.81, "emission_width_at_300_K_eV": 0.73}}, "ground_state": {"method": "r²SCAN+rVV10", "program": "our DFT code", "energy_above_hull_meV_per_atom": 143, "magnetic_order": "none"}, "notes_on_the_results": {"notes": ["Charges from +2 to −2 were calculated, in a supercell of 78 atoms whose images lie 10.6 Å apart. There, at one mean-value k-point, away from Γ, VASP relaxed ten defect structures with PBEsol, and then, with r²SCAN+rVV10, the best at each charge that the defect held. A relaxation stops, often at its first step in the second functional, once it is predicted to gain under 4 meV more in the first or 8 meV in the second, and that gain is counted. One that runs out of steps may have up to 50 meV left. The size correction (after Kumagai and Oba) uses a static permittivity of 3.2 to 4.1 by axis. Of three sites it is on the one that is lowest at a charge of 0, by 0.38 and 0.42 eV in PBEsol. Its other charges were started only there, and on another site its levels may differ.", "Aligned by the mean electrostatic potential, HSE06's valence-band top lies 0.47 eV below r²SCAN+rVV10's, and its conduction-band bottom 0.45 eV above r²SCAN+rVV10's, whose gap is 4.78 eV with the supercell's settings. Unless it is said below, a deep level stays put while those edges move, so its depth changes by that edge's shift.", "At a charge of 0, one H atom nearby moves 1.5 Å, into the empty site, and then has 1 N at 1.03 Å, while one other H atom moves 0.7 Å away from the site. At a charge of −1, with one unpaired electron and 92% of the atoms' spin on two N and one C, one H atom nearby moves 1.5 Å, into the empty site, and then has 1 N at 1.02 Å. At a charge of −2, one H atom nearby moves 1.6 Å, into the empty site, and then has 1 N at 1.02 Å.", "By these energies the crystal can't form from Cl₂, H₂ and N₂ at 1000 K and 1 bar (−1.20 eV for Cl, −0.71 eV for H and −1.03 eV for N), so, of the growths that its competing phases allow, the one that needs the least of those gases is taken, whether or not it is the best. These energies put the crystal 141 meV per atom above its competing phases of other formulas, so it is taken as level with them, which narrows the chemical potentials' range or fixes them.", "At a charge of −1 the defect can capture a hole from the valence-band top, which frees 3.51 eV. The atoms then rearrange, by 3.6 amu^½ Å in mass-weighted distance, and give 0.69 eV to phonons, so the emission peaks at 2.81 eV. Of that relaxation, 0.17 eV is the correction for the cell's size, mostly for the ions' polarisation beyond it. The motion and its forces are only those within the cell. An atom moves by 1.5 Å or more, so that distance is too long if a like site lies nearer. By the forces that set off that motion, the phonons' mean energy is 138 meV, and so the Huang–Rhys factor is 5.0. That makes the band 0.73 eV wide at half its height in the cold, and 0.73 eV at 300 K. The two states' parabolas cross 2.9 eV up, which is the classical barrier to capture without light. Any error in HSE06's gap passes into these energies. One pair of parabolas doesn't describe so long a move, so the phonons' energy, the Huang–Rhys factor and the barrier can't be trusted. The hole is taken from its band's edge, though by this method it first traps itself in this crystal, by perhaps 0.29 eV, which would lower the zero-phonon line by as much. In our tests in GaN, this method's emission peaks were 0.15 to 0.9 eV too low.", "With the Fermi level less than 0.88 eV below the conduction-band bottom its energy is below zero, so it would form until it had pushed the Fermi level back. No growth is in equilibrium with so unstable a crystal. Its own atoms' chemical potentials are on average 0.14 eV higher than those that are used, and one element's may be many times that, which would shift the formation energies, but not the levels.", "The size correction reaches 2.2 eV, so the energy at a charge of −2 is less sure. The level (−1/−2) lies inside r²SCAN's own conduction band, and would leave the gap if it moved with that edge to HSE06's. By this method, the last electron at a charge of −2 is bound hardly more deeply, if at all, than one that traps itself in the perfect crystal, which gains 0.63 eV with its self-interaction avoided. So it may belong or pass to the host, and that charge may not be stable. Only the nearest neighbours are listed, so longer bonds may be left out. HSE06 often makes so wide a gap too narrow, by a few tenths of an eV or, in the widest, by over 2 eV, so levels may lie further from one edge or both than is given, and one just inside the true gap may be missed. The edges' error also passes into the formation energies of charged states, and of those with a shallow or localised carrier."], "on_the_method": {"known_error": "This sort of defect wasn't checked systematically, but donors' levels deeper than 0.1 eV were 0.4 eV from measured ones on average, and anion vacancies' 0.6 eV; formation energies were 0.5 eV off for Schottky and Frenkel pairs, nearly all in halides, and a like calculation of neutral oxygen vacancies was 0.8 eV off."}}, "run_times": {"this_property": ["Our DFT code, r²SCAN single point (26 atoms, 32 k-points): 13 s on 4 vCPUs (AMD EPYC).", "Our DFT code, r²SCAN single point (26 atoms, 140 k-points): 17 s on 16 vCPUs (AMD EPYC).", "Our DFT code, r²SCAN single point with band energies, 4 runs (26 atoms): from 7 s (32 k-points, bands at 31 k-points) to 13 s (32 k-points, bands at 131 k-points) on 16 vCPUs, summing to 38 s.", "Our DFT code, HSE06 single point with band energies (26 atoms, 18 k-points, bands at 2 k-points): 1.8 min on 16 vCPUs (Intel Xeon).", "Our DFT code, r²SCAN DFPT Γ-point phonons, permittivity and Born charges with their ground state (26 atoms, 32 k-points, further k-points of its own for the field's response): 63 s on 16 vCPUs (Intel Xeon).", "pydefect, finite-size charge corrections, 10 runs: 2 to 4 s each on 4 vCPUs, summing to 22 s.", "Its runs, timed or not, include those on the perfect crystal, and any on an element, but not those behind its hull of competing phases."]}}